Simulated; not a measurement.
{"formula": "TlSn2Br5", "space_group": "I4/mcm", "property": "band gap under pressure", "method": {"name": "r²SCAN+rVV10, from cells of slightly less and more volume with the shape and atoms relaxed, at 0 K", "program": "dft", "known_error": "In our tests of r²SCAN on nine mostly stiff crystals without moments, the gap's dE/d ln V was on average 1.0 eV from the measured one and its dE/dP 7 meV per GPa, though a soft crystal's error per GPa can be many times that."}, "notes": ["The slopes leave out spin–orbit coupling, which can change them.", "The remaining notes are on the crystal's structure and ground state.", "Without spin–orbit coupling, the gap in r²SCAN+rVV10 of a halide of Tl or Pb is typically about 10% too narrow."], "values": {"gap_slope_with_pressure_meV_per_GPa": -73.0, "gap_slope_with_log_volume_eV": 1.35, "least_direct_gap_slope_with_log_volume_eV": 2.44, "hydrostatic_bulk_modulus_GPa": 18.6}, "structure": {"cell": {"a": 8.291, "c": 14.249}, "sites": [["Tl", "4a", 0, 0, 0.25], ["Sn", "8h", 0.1749, 0.6749, 0], ["Br", "4c", 0, 0, 0], ["Br", "16l", 0.1604, 0.6604, 0.3606]], "relaxed_in": "r²SCAN+rVV10", "starting_structure": "a calculated one from the Materials Project"}, "ground_state": {"method": "r²SCAN+rVV10", "program": "dft", "energy_above_hull_meV_per_atom": 0, "band_gap_eV": 2.51, "band_gap_with_spin_orbit_eV": 2.45, "magnetic_order": "none"}, "notes_on_the_results": {"notes": ["With 2% less and more volume (steps of 0.02 in ln V), and the shape and atoms relaxed, the pressure changes by +0.40 and −0.34 GPa, which is a bulk modulus of 18.6 GPa. Each 1% of volume changes a by 0.28% and c by 0.43%.", "The r²SCAN+rVV10 gap changes by −28 meV when squeezed and by +26 meV when stretched, so dE/d ln V is 1.35 eV and dE/dP is −73.0 meV per GPa.", "The least direct gap changes by −48 meV when squeezed and by +50 meV when stretched, so its dE/d ln V is 2.44 eV and its dE/dP is −131.7 meV per GPa."]}, "run_times": {"this_property": ["r²SCAN+rVV10 relaxation in a fixed cell, 5 runs (16 atoms, 75 k-points): from 8 s (2 steps) to 17 s (4 steps) on 16 vCPUs (AMD EPYC), summing to 57 s.", "r²SCAN+rVV10 single point with band energies, 3 runs (16 atoms, bands at 23 k-points): from 8 s (3×3×3 k-mesh) to 9 s (16 k-points) on 16 vCPUs (AMD EPYC), summing to 26 s.", "Together these used 22 vCPU-minutes."]}}